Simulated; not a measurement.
{"formula": "Ba2NdPaO6", "space_group": "Fm-3m", "property": "effective masses", "method": {"name": "r²SCAN without spin–orbit coupling or phonons, as the bare bands' conductivity masses, averaged over each edge's carriers at 300 K", "program": "Our DFT code and BoltzTraP2 26.3.1"}, "notes": ["The distance to the next band is the least at one k-point, among the states within 0.1 eV of the edge.", "A density-of-states mass gives the effective density of states at 300 K, and can lie under the conductivity mass where a band isn't parabolic.", "Real 4f levels, which are left out, can lie within the gap, and then take the place of a band edge.", "Values are capped at 50 mₑ. A heavier mass is only rough, and the interpolation's noise can make it far too light.", "In reality an actinide's 5f bands are much changed by spin–orbit coupling and by correlation, which are left out, so the figures for any edge that is made of them are only a rough guide.", "The remaining notes are on the crystal's structure and ground state.", "Few compounds of Pa have been made, so a missing competing phase is likelier than usual.", "Nd is calculated as trivalent, with its 4f electrons held in the core, so their moment and levels are left out. Its PAW file is pslibrary's, regenerated with an added f projector that was set by agreement with VASP.", "Where empty 5f levels set the gap, that in r²SCAN can be far narrower than a hybrid functional's, and we haven't tested it against measurement.", "With spin–orbit coupling a gap in r²SCAN is usually too narrow, so it needn't be nearer the real one than the gap without.", "The ground state's values with spin–orbit coupling are our DFT code's without it, plus the changes that VASP finds in r²SCAN, since our DFT code can't add it with our PAW files that hold 4f electrons in the core."], "caution": "Some of these results are doubtful; see the notes after them.", "values": {"electron_mass_mₑ": "over 50", "electron_density_of_states_mass_mₑ": 39, "effective_density_of_conduction_states_at_300_K_per_cm3": 6.1e+21, "conduction_bottom_at": "L", "distance_to_the_next_conduction_band_eV": 0.27, "hole_mass_mₑ": 0.93, "hole_density_of_states_mass_mₑ": 12, "effective_density_of_valence_states_at_300_K_per_cm3": 1.1e+21, "valence_top_at": "X", "distance_to_the_next_valence_band_eV": 0.0}, "structure": {"cell": {"a": 8.978}, "sites": [["Ba", "8c", 0.25, 0.25, 0.25], ["Nd", "4a", 0, 0, 0], ["Pa", "4b", 0.5, 0.5, 0.5], ["O", "24e", 0.2588, 0, 0]], "relaxed_in": "r²SCAN", "starting_structure": "a calculated one from the Materials Project"}, "ground_state": {"method": "r²SCAN", "program": "our DFT code", "energy_above_hull_meV_per_atom": 28, "magnetic_order_without_4f_moments": "none"}, "notes_on_the_results": {"notes": ["The conduction band comes within 0.02 eV of its bottom at X too.", "Electrons, whose edge lies at L: 120 mₑ in all directions. Their band comes within 0.02 eV of that edge at X, where the gap counts as direct. Their density-of-states mass, with all bands and valleys, is 39.1 mₑ. At the edge's own wavevector, the next band lies 0.44 eV higher. Among the states within 0.1 eV of the edge, that vertical distance falls to about 0.27 eV.", "HSE06 puts the conduction bottom at Γ, so the electrons' masses may differ from these.", "The remaining notes are on the crystal's structure and ground state.", "The ground state's band edges weren't searched for again with spin–orbit coupling, so its gap with that may be too wide."], "on_the_method": {"known_error": "We have no test on bands as narrow as its electrons', whose masses depend strongly on the functional, and whose real carriers often hop as small polarons."}}, "run_times": {"this_property": ["Our DFT code, r²SCAN single point with band energies, 3 runs (10 atoms, 4×4×4 k-mesh): from 7 s (bands at 1 k-point) to 19 s (bands at 124 k-points) on 4 vCPUs (Intel Xeon), summing to 39 s.", "Our DFT code, r²SCAN single point with band energies, 4 runs (10 atoms, 4×4×4 k-mesh): from 6 s (bands at 257 k-points) to 9 s (bands at 320 k-points) on 16 vCPUs (Intel Xeon), summing to 32 s.", "BoltzTraP2, band interpolation and Boltzmann transport (10 atoms, 9 bands, 612 irreducible k-points): 22 s on 4 vCPUs (AMD EPYC).", "Together these used 13 vCPU-minutes."]}}